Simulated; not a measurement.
{"formula": "LiCl", "space_group": "Fm-3m", "property": "the electronic and static permittivities, Born charges and optical vibrations at Γ", "method": {"name": "the dielectric response, starting from the crystal as relaxed in LDA", "program": "our DFT code", "run_in": "LDA", "as_run": ["Our DFT code calculated the response to a field and the vibrations at Γ by perturbation theory in LDA, for the relaxed crystal."], "by_quantity": ["birefringence: LDA, of the electrons alone, at long wavelengths; in size", "refractive index: LDA, of the electrons alone, at long wavelengths"], "in_general": "Perturbation theory gives the electronic permittivity and, except in most magnets, the Born charges. Where it can't take the ground state's functional, another stands in. Harmonic vibrations give the ions' part. Against measurements, r²SCAN's electronic permittivity was typically 5% off (HSE06's 2%), at worst 31% high or 66% low, and the top frequency 3%. Across 120 crystals, r²SCAN's static permittivity was typically 4% off below 20, and 21% above. Our DFT code gives the electrons' response and force constants. A repeat uses VASP. Our own scripts take slopes where runs give only forces or Berry phases, impose symmetry and sum rules, find the modes, and apply Gonze and Lee's formulas."}, "notes": ["Our DFT code calculated the response to a field and the vibrations at Γ by perturbation theory in LDA, for the relaxed crystal."], "values": {"electronic_permittivity": 3.18, "static_permittivity": 10.4, "refractive_index": 1.784, "birefringence": 0, "lowest_optical_vibration_at_Γ_in_cm⁻¹": 228, "highest_vibration_at_Γ_without_the_longitudinal_shift_in_cm⁻¹": 228, "highest_vibration_at_Γ_with_the_longitudinal_shift_in_cm⁻¹": 412}, "structure": {"cell": {"a": 4.964}, "sites": [["Li", "4a", 0, 0, 0], ["Cl", "4b", 0.5, 0.5, 0.5]], "relaxed_in": "LDA", "starting_structure": "a measured one from the Crystallography Open Database"}, "notes_on_the_results": {"notes": ["Electronic permittivity ε∞, with the ions held: 3.18. Well below the gap and above the vibrations, the mean gives a refractive index of 1.784.", "Born charges in e, as means over directions: Li +1.16, Cl −1.16.", "Static permittivity, with the ions free and the cell held: 10.4. The ions' part comes from the vibration at 228 cm⁻¹, whose kinetic energy is 84% Li and 16% Cl.", "Optical vibrations at Γ, without the longitudinal shift, in cm⁻¹: 228* (×3). Those marked * are infrared-active. With the field that a long polar wave brings, the highest frequency in any direction is 412 cm⁻¹."]}, "run_times": {"this_calculation": ["Our DFT code, LDA DFPT Γ-point phonons, permittivity and Born charges with their ground state (2 atoms, 7×7×7 k-mesh, 8×8×8 k-mesh for the field's response in a reduced basis): 24 s on 4 vCPUs (Intel Xeon)."]}}